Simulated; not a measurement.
{"formula": "ScAu4", "space_group": "I4/m", "property": "electron–phonon coupling and superconductivity", "method": {"name": "Harmonic phonons and their coupling to the electrons by linear response in r²SCAN, without spin–orbit coupling, and then the isotropic Eliashberg equations, with an assumed μ* of 0.13, the conventional value (arXiv:cond-mat/9604124), which we take at the phonons' root mean square energy", "program": "dft", "known_error": "In our tests on 39 superconductors it gave 0.3 to 5.5 times the measured transition temperature, and typically 1.3 times, on 20 its λ was typically 1.5 times the value inferred from experiment, and a few metals that hardly superconduct, or don't, got transitions of up to 12 K."}, "notes": ["The mesh of phonons stands for a supercell 12 Å wide. The electrons' smearing of 0.4 eV, with which the phonons were calculated, can hide a weak charge-density wave. For the sums over the Fermi surface, the phonons and their coupling were interpolated onto a much denser mesh.", "Spin–orbit coupling is left out, which may matter with Au.", "A transition temperature of zero means that none was found down to 0.1 K."], "caution": "Some of these results are doubtful; see the notes after them.", "values": {"electron_phonon_coupling_lambda": 0.21, "lambda_by_the_element_that_moves": {"Sc": 0.04, "Au": 0.17}, "three_lowest_branches_share_of_lambda_percent": 31, "most_strongly_coupled_share_of_the_zone_that_gives_half_of_lambda_percent": 43, "superconducting_temperature_K": 0.0, "superconducting_temperature_at_other_mu_star_K": {"0.10": 0, "0.16": 0}, "superconducting_temperature_anisotropic_K": 0.0, "sommerfeld_coefficient_with_phonon_enhancement_mJ_per_K2_per_mol_of_formula_units": 4.2, "states_of_both_spins_at_fermi_level_per_eV_per_atom": 0.29, "plasma_energy_eV": 4.7, "root_mean_square_fermi_speed_1e6_m_per_s": 0.72, "coupling_weighted_logarithmic_mean_phonon_energy_meV": 11, "coupling_weighted_root_mean_square_phonon_energy_meV": 14, "lambda_times_mean_square_phonon_energy_meV2": 44, "phonon_energy_below_which_half_of_lambda_lies_meV": 9.2, "highest_phonon_energy_meV": 28}, "structure": {"cell": {"a": 6.611, "c": 4.051}, "sites": [["Sc", "2a", 0, 0, 0], ["Au", "8h", 0.203, 0.3976, 0]], "relaxed_in": "r²SCAN", "starting_structure": "a calculated one from the Materials Project"}, "ground_state": {"method": "r²SCAN", "program": "dft", "energy_above_hull_meV_per_atom": 0, "magnetic_order": "none"}, "notes_on_the_results": {"notes": ["With an eighth of the points on the mesh for the Fermi surface, λ comes out 1% higher. The full mesh's density of states is within 3% of the converged one. The phonons' own mesh wasn't refined. The phonons were calculated directly at none of the wavevectors that would double the primitive cell, so an instability there could be missed."]}, "run_times": {"this_property": ["r²SCAN single point, 2 runs (5 atoms): 6 s (96 k-points) and 18 s (1,215 k-points) on 4 vCPUs (AMD EPYC).", "r²SCAN relaxation (5 atoms, 500 k-points, 4 steps): 16 s on 4 vCPUs (AMD EPYC).", "r²SCAN DFPT electron–phonon coupling with its ground state, Boltzmann resistivity and Eliashberg equations (5 atoms, 9×9×9 k-mesh, 3×3×3 q-mesh, 20×20×20 fine k- and q-mesh): 48 min on 60 vCPUs (Intel Xeon).", "Together these used 48 vCPU-hours."]}}